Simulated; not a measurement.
{"formula": "AgAsS2", "space_group": "P2_1/c", "property": "relaxed structure and formation energy", "method": {"name": "r²SCAN+rVV10", "program": "dft", "known_error": "On layered crystals in our tests, it missed measured formation enthalpies by 0.08 eV per atom and volumes by 1.9% on average. Its competing phases and elements may have used any of our builds. Put on one zero, their energies agreed within 0.13 meV per atom in nine of ten, but about one magnetic run in fifty ended in another state."}, "notes": ["The hull is built from a list of measured and predicted phases of these elements, in the same method. Most of those were relaxed by a learned potential and then loosely by DFT, which in a few left the potential's cell as it was.", "In our tests the cohesive energies of 22 transition metals missed by 0.4 eV per atom on average, and a compound carries its elements' errors in proportion.", "A label such as Ag1 counts that element's sites, in the structure's order.", "The formation energy is relative to fcc Ag, grey As and orthorhombic S₈.", "r²SCAN+rVV10 puts Cu's and Ag's filled d levels too high, so such a compound's gap is typically 0.6 to 1.1 eV too narrow, and can close."], "caution": "Some of these results are doubtful; see the notes after them.", "structure": {"cell": {"a": 5.824, "b": 5.658, "c": 11.373, "beta": 84.67}, "sites": [["Ag", "2a", 0, 0, 0], ["Ag", "2c", 0, 0, 0.5], ["As", "4e", 0.4372, 0.2297, 0.154], ["S", "4e", 0.0521, 0.2438, 0.1647], ["S", "4e", 0.4785, 0.134, 0.3453]], "relaxed_in": "r²SCAN+rVV10", "before_relaxation": {"source": "a calculated one from the Alexandria database", "space_group": "P2_1/c", "cell": {"a": 6.399, "b": 5.731, "c": 12.031, "beta": 92.06}, "sites": [["Ag", "2a", 0, 0, 0], ["Ag", "2c", 0, 0, 0.5], ["As", "4e", 0.4285, 0.2249, 0.1573], ["S", "4e", 0.0731, 0.2487, 0.1567], ["S", "4e", 0.4793, 0.1216, 0.3399]]}}, "values": {"formation_energy_eV_per_atom": -0.095, "energy_above_hull_meV_per_atom": 82, "cohesive_energy_eV_per_atom": 3.19, "band_gap_eV": 0.62, "gap_is_direct": false, "least_direct_gap_eV": 0.79, "density_g_per_cm3": 4.39, "volume_Å3_per_atom": 23.32, "magnetic_order": "none", "dimensions_of_bonding": 2, "is_polar": false, "nearest_neighbours_Å": {"As–S": 2.24, "Ag–S": 2.37}, "neighbours": {"Ag1": "2 S at 2.37 Å (180° apart) and 2 Ag at 2.83 Å", "Ag2": "4 S (2 at 2.41 and 2 at 3.24 Å, the nearest two 180° apart) and 2 Ag at 2.83 Å [2 more S at 3.73 Å]", "As": "3 S (1 at 2.24, 1 at 2.28 and 1 at 2.34 Å) [AsS₃ trigonal pyramid]", "S1": "1 As at 2.24 Å and 2 Ag at 2.37 and 2.41 Å", "S2": "2 As at 2.28 and 2.34 Å (106° apart) and 1 Ag at 3.24 Å"}, "shortest_distances_of_other_pairs_Å": {"Ag–As": 3.47}, "lowest_mixture_of_other_formulas": [{"formula": "Ag3AsS3", "space_group": "C2/c", "share_of_atoms": 0.583, "formation_energy_eV_per_atom": -0.157, "structure_is_from": "the Materials Project"}, {"formula": "As2S3", "space_group": "P2_1/c", "share_of_atoms": 0.417, "formation_energy_eV_per_atom": -0.172, "structure_is_from": "the Materials Project"}], "energy_above_that_mixture_meV_per_atom": 68}, "measured": ["Measured on AgAsS2 (phase not stated): band gap 2.11 eV (295 K, indirect, polarization parallel to crystal axis, indirect absorption edge).", "Measured on AgAsS2 (phase not stated): band gap 2.08 eV (295 K, indirect, polarization perpendicular to crystal axis, indirect absorption edge).", "Measured on AgAsS2 (smithite, C2/c): density 4.9 g/cm³.", "Measured on AgAsS2 (smithite, C2/c): density 4.88 g/cm³ (directly measured on mineral).", "Measured on AgAsS2 (phase not stated): smallest direct gap 2.14 eV (293 K, photoconductivity spectral maximum).", "Measured on AgAsS2 (R-3): volume 21.44 Å³/atom (diffraction)."], "notes_on_the_results": {"notes": ["DFT reaches this structure both by itself and after a learned potential has taken the relaxation's first steps. No distortion of lower symmetry was looked for, except any that an order of spins or orbitals brings, so the crystal may be unstable against one.", "With a gap as narrow as this crystal's, r²SCAN+rVV10 can put the wrong valley lowest, as it does in Ge.", "Through its 2 S, Ag1 shares corners with 2 Ag (Ag–S–Ag 73°) and 2 As. Through its 4 S, Ag2 shares corners with 2 Ag (Ag–S–Ag 73°) and 6 As. Through its 3 S, As shares corners with 4 Ag and 2 As (As–S–As 106°).", "The strongest bonds, judged by their lengths, form layers, and the shortest contact between those is Ag–S at 3.24 Å.", "The crystal lies 82 meV per atom above another structure of this formula, a measured one (COD 9008166) in space group R-3. That structure has a formation energy of −0.178 eV per atom and 21.3 Å³ per atom, and is listed with 24 atoms in its primitive cell. On its own mesh of k-points, that structure's gap is 1.5 eV in r²SCAN+rVV10.", "No moments survive from a start with parallel spins.", "The band gap is indirect, from Γ to the zone-boundary point k = (0.5, 0, 0). The least direct gap lies at the zone-boundary point k = (0.5, 0, 0). Here k is in the reciprocal axes of the conventional cell."]}, "run_times": {"relaxation_and_ground_state": ["The learned potential PET-MAD, first guess at the structure, which DFT may not use (16 atoms): 13 s on 4 vCPUs (AMD EPYC).", "r²SCAN+rVV10 single point (16 atoms, 24 k-points, spin-polarised): 31 s on 4 vCPUs (Intel Xeon).", "r²SCAN+rVV10 single point, 3 runs (16 atoms): from 7 s (24 k-points, spin-polarised) to 22 s (128 k-points) on 16 vCPUs (Intel Xeon), summing to 49 s.", "r²SCAN+rVV10 relaxation, 4 runs (16 atoms): from 13 s (18 k-points, 8 steps) to 31 s (48 k-points, 10 steps) on 16 vCPUs (Intel Xeon), summing to 80 s.", "r²SCAN+rVV10 single point with band energies, 2 runs (16 atoms, 64 k-points): 11 s (bands at 12 k-points) and 26 s (bands at 119 k-points) on 16 vCPUs (Intel Xeon).", "Together these used 47 vCPU-minutes."]}}